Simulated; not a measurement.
{"formula": "Cs3AgCo2Br8", "space_group": "P-3m1", "property": "Bader charges", "method": {"name": "r²SCAN+U+rVV10 (U = 2.3 eV on Co), with Bader's analysis of the density", "program": "our DFT code", "known_error": "In our tests on over 100 crystals, our DFT code's and VASP's mean charges of an element differed by 0.01 e in the median, and by about 0.3 e at most, in perchlorates, where our DFT code's match a calculation with all the electrons."}, "notes": ["A Bader charge is not an oxidation state: in a salt it's usually smaller, and in an alloy it also counts how the atoms share the space.", "Our own script averages the atoms' charges, and gives any maximum of the density on a bond between two like atoms of a non-metal or metalloid to those atoms.", "The remaining notes are on the crystal's structure and ground state.", "In our tests on five chlorides and bromides, the gap in r²SCAN with a U was up to 1.5 eV too narrow.", "r²SCAN+U+rVV10 can choose the wrong magnetic order, or give one to a crystal that really has none."], "structure": {"cell": {"a": 7.566, "c": 9.86}, "sites": [["Cs", "1a", 0, 0, 0], ["Cs", "2d", "1/3", "2/3", 0.3746], ["Ag", "1b", 0, 0, 0.5], ["Co", "2d", "1/3", "2/3", 0.7849], ["Br", "2d", "1/3", "2/3", 0.0244], ["Br", "6i", 0.1641, 0.8359, 0.6864]], "relaxed_in": "r²SCAN+U+rVV10 (U = 2.3 eV on Co)", "starting_structure": "a calculated one from the Alexandria database"}, "values": {"mean_charges_e": {"Cs": 0.86, "Ag": 0.56, "Co": 1.07, "Br": -0.66}, "mean_basin_volumes_Å3": {"Cs": 39.8, "Ag": 19.6, "Co": 13.9, "Br": 40.3}}, "ground_state": {"method": "r²SCAN+U+rVV10", "program": "our DFT code", "energy_above_hull_meV_per_atom": 31, "magnetic_order": "antiferromagnetic"}, "run_times": {"this_property": ["Our DFT code, r²SCAN+U+rVV10 single point with Bader charges (28 atoms, 72 k-points, spin-polarised): 2.6 min on 16 vCPUs (Intel Xeon)."]}}